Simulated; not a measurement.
{"formula": "Li14Cd2O9", "space_group": "P-3", "property": "relaxed structure and formation energy", "method": {"name": "r²SCAN", "program": "dft", "known_error": "On oxides and halides in our tests, it missed measured formation enthalpies by 0.07 eV per atom and volumes by 1% on average. Its competing phases and elements may have used any of our builds. Put on one zero, their energies agreed within 0.13 meV per atom in nine of ten, but about one magnetic run in fifty ended in another state."}, "notes": ["A learned potential took the relaxation's first steps, and DFT finished it. No distortion of lower symmetry was looked for, except any that an order of spins or orbitals brings, so the crystal may be unstable against one.", "The hull is built from a list of measured and predicted phases of these elements, in the same method. Most of those were relaxed by a learned potential and then loosely by DFT, which in a few left the potential's cell as it was.", "A label such as Li1 counts that element's sites, in the structure's order.", "The formation energy is relative to bcc Li, hcp Cd and O₂ molecules.", "Our list of phases has no other structure of this formula, so none was compared.", "The gap in r²SCAN is typically 20 to 30% too narrow, by our tests."], "values": {"formation_energy_eV_per_atom": -1.778, "energy_above_hull_meV_per_atom": 88, "cohesive_energy_eV_per_atom": 3.77, "band_gap_eV": 3.36, "gap_is_direct": true, "least_direct_gap_eV": 3.36, "density_g_per_cm3": 3.14, "volume_Å3_per_atom": 9.87, "magnetic_order": "none", "dimensions_of_bonding": 3, "is_polar": false, "nearest_neighbours_Å": {"Li–O": 1.83, "Cd–O": 2.09}, "neighbours": {"Li1": "4 O (3 at 1.93 and 1 at 2.32 Å) [LiO₄ tetrahedron, uneven bonds, angles 105 to 114°]", "Li2": "4 O at 1.88 to 2.25 Å, 4 Li (1 at 2.33, 1 at 2.34 and 2 at 2.48 Å) and 1 Cd at 2.66 Å [LiO₄ tetrahedron, uneven bonds, angles 96 to 129°]", "Li3": "3 O (1 at 1.83, 1 at 2.02 and 1 at 2.06 Å), 3 Li (1 at 2.37 and 2 at 2.54 Å) and 1 Cd at 2.66 Å [LiO₃ trigonal plane; 1 more O at 2.67 Å]", "Cd": "4 O (1 at 2.09 and 3 at 2.19 Å) and 6 Li at 2.66 Å [CdO₄ tetrahedron, angles 103 to 115°]", "O1": "8 Li (6 at 2.06 and 2 at 2.32 Å)", "O2": "3 Li at 1.83 Å and 1 Cd at 2.09 Å", "O3": "6 Li at 1.88 to 2.25 Å and 1 Cd at 2.19 Å"}, "lowest_mixture_of_other_formulas": [{"formula": "Li2O", "space_group": "Fm-3m", "share_of_atoms": 0.6, "formation_energy_eV_per_atom": -1.982, "structure_is_from": "the Materials Project"}, {"formula": "Li2CdO2", "space_group": "P-3m1", "share_of_atoms": 0.4, "formation_energy_eV_per_atom": -1.693, "structure_is_from": "OQMD"}], "energy_above_that_mixture_meV_per_atom": 88}, "structure": {"cell": {"a": 5.922, "c": 8.126}, "sites": [["Li", "2c", 0, 0, 0.2855], ["Li", "6g", 0.0582, 0.3765, 0.4171], ["Li", "6g", 0.0888, 0.7384, 0.106], ["Cd", "2d", "1/3", "2/3", 0.7671], ["O", "1a", 0, 0, 0], ["O", "2d", "1/3", "2/3", 0.0244], ["O", "6g", 0.0112, 0.3206, 0.6537]], "relaxed_in": "r²SCAN", "before_relaxation": {"source": "a guess, made by putting other elements into another crystal's structure, and relaxing or resizing it with learned potentials", "space_group": "P-3", "cell": {"a": 5.909, "c": 8.153}, "sites": [["Li", "2c", 0, 0, 0.284], ["Li", "6g", 0.0559, 0.3743, 0.4175], ["Li", "6g", 0.087, 0.7373, 0.1059], ["Cd", "2d", "1/3", "2/3", 0.7667], ["O", "1a", 0, 0, 0], ["O", "2d", "1/3", "2/3", 0.0233], ["O", "6g", 0.0116, 0.3202, 0.6533]]}}, "notes_on_the_results": {"notes": ["Through its 4 O, Li1 shares edges with 6 Li, and corners with 10 Li (Li–O–Li 111 to 180°) and 3 Cd. Through its 4 O, Li2 shares edges with 4 Li and 1 Cd, and corners with 12 Li (Li–O–Li 93 to 171°) and 2 Cd. Through its 3 O, Li3 shares an edge with 1 Li, and corners with 12 Li (Li–O–Li 76 to 180°) and 2 Cd. Through its 4 O, Cd shares edges with 3 Li, and corners with 15 Li.", "The relaxed crystal is itself among the listed phases, one built by analogy with a form of Na₁₄Cd₂O₉.", "No moments survive from a start with parallel spins.", "The band gap is direct, at Γ."]}, "run_times": {"relaxation_and_ground_state": ["The learned potential PET-MAD, first guess at the structure, which DFT may not use (25 atoms): 8 s on 4 vCPUs (AMD EPYC).", "r²SCAN single point (25 atoms, 36 k-points, spin-polarised): 12 s on 4 vCPUs (Intel Xeon).", "r²SCAN single point (25 atoms, 192 k-points): 9 s on 16 vCPUs (Intel Xeon).", "r²SCAN relaxation (25 atoms, 36 k-points, 5 steps): 6 s on 16 vCPUs (Intel Xeon).", "r²SCAN single point with band energies (25 atoms, 36 k-points, bands at 38 k-points): 6 s on 16 vCPUs (Intel Xeon).", "r²SCAN single point with band energies (25 atoms, 36 k-points, bands at 3 k-points): 9 s on 4 vCPUs (Intel Xeon).", "Together these used 7.5 vCPU-minutes."]}}